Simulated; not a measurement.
{"material": "amorphous Si₄₉Na₃₁Ge₁₄Al₆ oxide", "family": "silicate glasses and oxynitrides", "design": {"base": "Si", "second": "Al", "second_percent": 6, "third": "Ge", "third_percent": 14, "fourth": "Na", "fourth_percent": 31, "nitrogen": 0}, "nominal_atomic_percent": {"Al": 2.4, "Ge": 5.59, "Na": 12.38, "O": 60.08, "Si": 19.56}, "method": "One cell of this glass, which learned potentials quenched from the melt and DFT then relaxed. One cell's values scatter about the glass's. Springs kept the hot anions from pairing. So fast a quench leaves more disorder than a real glass has, and the composition may really crystallise or unmix. VASP then calculated the cells in r²SCAN+rVV10 at one k-point, without spin. A cell counts as relaxed if no force is over 0.15 eV/Å. A learned potential proposes how the ions follow a strain or a field, and directions in which it slides are pinned. That can leave one cell's modulus a fifth too high. The moduli are Voigt's averages, an upper bound. Neighbours are counted within 1.32 times the cation's usual distance to its three nearest anions, and their means are over the cations. The mean bond length averages each kind of bond's median. The formation energy is from the elements' crystals and molecules, whose runs had their own cutoff and k-meshes, with no correction. The electrons' responses are plain r²SCAN's. The spectrum is of independent electrons on a finer mesh, with the empty bands raised by HSE06's shift. Tauc's line is fitted where α is 30,000 to 200,000 per cm, and no gap is given where it ends well below the cells' lowest transitions. The index is at 633 nm, from ε∞ in a finite field, with that spectrum's dispersion.", "check_against_measurements": {"summary": "Against measurements on dense films and bulk glasses of oxides and oxynitrides, this method's mean error, and its root-mean-square error in a change, were: density 1% low and 5% (45 cases); Young's modulus 18% low and 21% (29 cases); index 1% high and 3% (34 cases); dielectric constant κ 3% low and 37% (76 cases); Tauc gap 13% low and 23% (31 cases, and 1 with no value). Over amorphous materials of all sorts, they were 1% high and 2% for 50 bond lengths, and 1% high and 13% for 53 coordination numbers. No formation energy or thermal conductivity was compared.", "properties": {"density": {"bar": "met", "least_change_taken_as_resolved": "12%"}, "Young's modulus": {"bar": "missed, with an error in a change of 21% (23% among films), against a bar of 11% and 64% for predicting no change", "least_change_taken_as_resolved": "26%"}, "refractive index": {"bar": "missed, with an error in a change of 4.1% among films, against a bar of 3.5% and 19% for predicting no change", "least_change_taken_as_resolved": "7%"}, "dielectric constant κ": {"bar": "missed, with an error in a change of 37% (45% among films), against a bar of 15% and 90% for predicting no change", "least_change_taken_as_resolved": "57%"}, "Tauc gap": {"bar": "missed, with an error in a change of 23%, against a bar of 9% and 39% for predicting no change", "least_change_taken_as_resolved": "26%"}, "mean bond length": {"bar": "missed, with an error in a change of 2.7% among films, against a bar of 2% and 22% for predicting no change", "least_change_taken_as_resolved": "4%"}, "mean coordination number": {"bar": "missed, with an error in a change of 13% (15% among films), against a bar of 10% and 69% for predicting no change", "least_change_taken_as_resolved": "17%"}}}, "atoms_in_the_cell": {"Al": 2, "Ge": 6, "Na": 12, "O": 59, "Si": 19}, "density_g_per_cm3": 2.761, "youngs_modulus_gpa": 65.735, "mean_coordination": 4.462, "mean_bond_length_angstrom": 1.943, "formation_energy_ev_per_atom": -2.625, "bulk_modulus_gpa": 45.988, "shear_modulus_gpa": 26.049, "failures": [], "structure_from_the_learned_potential": {"cubic_cell_side_angstrom": 11.1, "positions_angstrom": {"Al": [[10.867, 7.022, 5.747], [4.662, 5.494, 1.532]], "Ge": [[6.387, 0.322, 3.334], [7.535, 10.859, 0.382], [8.44, 4.393, 7.267], [9.537, 6.992, 9.117], [9.557, 4.137, 1.726], [5.28, 4.725, 7.516]], "Na": [[9.512, 0.604, 3.703], [7.175, 1.731, 8.937], [1.796, 5.089, 10.819], [4.236, 10.453, 7.404], [4.819, 1.795, 5.85], [3.864, 2.617, 2.54], [6.905, 3.545, 4.247], [1.029, 4.606, 4.429], [2.512, 8.008, 4.75], [0.886, 10.517, 6.443], [7.793, 6.523, 4.398], [10.243, 3.576, 9.854]], "O": [[0.862, 8.204, 6.466], [7.765, 4.007, 2.244], [9.049, 5.439, 8.557], [4.451, 4.132, 8.966], [0.179, 5.463, 6.446], [3.647, 6.85, 1.235], [0.193, 3.818, 0.893], [9.382, 7.169, 10.842], [1.111, 7.071, 1.652], [6.35, 3.364, 10.879], [10.173, 0.577, 8.544], [5.621, 1.779, 3.731], [8.403, 8.131, 8.459], [4.836, 4.227, 5.838], [3.941, 4.199, 0.511], [10.218, 9.733, 10.952], [2.262, 8.906, 8.504], [8.745, 4.451, 0.126], [5.281, 6.452, 7.532], [8.989, 1.225, 6.119], [6.457, 0.611, 6.942], [6.767, 8.211, 6.313], [5.42, 6.583, 4.894], [9.972, 2.484, 2.397], [3.845, 0.112, 1.165], [10.092, 5.567, 2.6], [5.275, 10.076, 3.03], [6.007, 0.011, 10.654], [2.216, 8.775, 0.016], [1.848, 2.382, 4.625], [9.222, 7.498, 5.988], [7.801, 9.152, 0.655], [9.842, 8.18, 2.043], [4.256, 1.92, 10.363], [10.863, 1.37, 0.069], [7.5, 0.507, 1.964], [4.132, 8.574, 6.219], [3.604, 10.579, 9.75], [9.239, 2.945, 7.976], [6.805, 3.923, 7.845], [7.528, 10.89, 4.556], [8.362, 4.671, 5.61], [1.414, 1.688, 2.18], [0.195, 7.211, 4.081], [2.856, 5.788, 4.618], [4.794, 4.745, 3.147], [2.87, 9.019, 2.511], [0.835, 4.419, 8.947], [3.055, 0.305, 3.603], [0.955, 10.798, 9.806], [2.24, 6.305, 7.8], [0.315, 1.923, 6.698], [6.274, 5.706, 0.888], [8.595, 9.98, 6.72], [0.466, 0.073, 4.227], [0.102, 7.444, 8.861], [2.174, 3.785, 6.759], [2.845, 1.096, 6.726], [8.659, 0.499, 10.402]], "Si": [[7.21, 4.421, 0.731], [4.443, 0.377, 10.784], [3.756, 10.388, 2.572], [2.168, 9.787, 9.858], [1.87, 2.258, 6.31], [7.737, 0.136, 6.153], [0.142, 2.247, 1.35], [5.288, 7.53, 6.26], [9.324, 8.581, 0.542], [4.352, 5.346, 4.615], [10.859, 7.018, 2.567], [1.303, 4.94, 7.55], [9.98, 1.647, 7.347], [8.253, 8.424, 6.871], [1.406, 7.687, 7.899], [1.581, 1.027, 3.71], [10.417, 0.112, 10.161], [4.755, 3.462, 10.421], [2.481, 7.915, 1.349]]}}, "structure_relaxed_by_dft": {"cubic_cell_side_angstrom": 11.049, "positions_angstrom": {"Al": [[10.779, 6.973, 5.738], [4.648, 5.468, 1.516]], "Ge": [[6.378, 0.308, 3.3], [7.524, 10.834, 0.356], [8.407, 4.374, 7.226], [9.508, 6.951, 9.105], [9.512, 4.101, 1.714], [5.23, 4.719, 7.473]], "Na": [[9.479, 0.592, 3.686], [7.138, 1.769, 8.89], [1.794, 5.088, 10.806], [4.271, 10.414, 7.373], [4.785, 1.783, 5.79], [3.843, 2.604, 2.494], [6.84, 3.55, 4.218], [0.991, 4.567, 4.404], [2.43, 7.975, 4.71], [0.961, 10.47, 6.482], [7.723, 6.518, 4.389], [10.22, 3.498, 9.818]], "O": [[0.825, 8.159, 6.44], [7.718, 3.963, 2.219], [9.027, 5.405, 8.521], [4.396, 4.121, 8.917], [0.167, 5.418, 6.434], [3.61, 6.799, 1.215], [0.221, 3.814, 0.914], [9.356, 7.118, 10.833], [1.073, 7.044, 1.641], [6.299, 3.323, 10.802], [10.166, 0.558, 8.47], [5.594, 1.764, 3.683], [8.353, 8.095, 8.472], [4.806, 4.204, 5.793], [3.906, 4.17, 0.523], [10.173, 9.696, 10.909], [2.273, 8.879, 8.428], [8.711, 4.394, 0.097], [5.209, 6.448, 7.498], [8.959, 1.221, 6.057], [6.422, 0.628, 6.91], [6.695, 8.215, 6.329], [5.385, 6.563, 4.872], [9.949, 2.451, 2.4], [3.844, 0.112, 1.168], [10.002, 5.551, 2.587], [5.286, 9.985, 2.991], [5.999, 0.073, 10.583], [2.203, 8.713, 11.041], [1.892, 2.377, 4.607], [9.138, 7.441, 6.006], [7.744, 9.114, 0.616], [9.77, 8.178, 2.066], [4.173, 1.912, 10.303], [10.847, 1.38, 0.053], [7.517, 0.513, 1.951], [4.058, 8.562, 6.149], [3.624, 10.502, 9.7], [9.178, 2.915, 7.942], [6.762, 3.933, 7.807], [7.496, 10.808, 4.535], [8.33, 4.648, 5.56], [1.442, 1.652, 2.177], [0.168, 7.168, 4.08], [2.815, 5.763, 4.584], [4.779, 4.72, 3.126], [2.847, 8.97, 2.495], [0.846, 4.401, 8.939], [3.077, 0.279, 3.617], [0.973, 10.75, 9.756], [2.245, 6.276, 7.756], [0.312, 1.976, 6.642], [6.248, 5.673, 0.849], [8.554, 9.941, 6.722], [0.483, 0.067, 4.253], [0.122, 7.423, 8.858], [2.205, 3.774, 6.75], [2.829, 1.07, 6.721], [8.647, 0.534, 10.328]], "Si": [[7.176, 4.377, 0.701], [4.426, 0.384, 10.731], [3.761, 10.319, 2.567], [2.18, 9.735, 9.794], [1.882, 2.256, 6.292], [7.705, 0.138, 6.123], [0.174, 2.234, 1.35], [5.223, 7.523, 6.226], [9.272, 8.548, 0.55], [4.315, 5.323, 4.582], [10.776, 6.994, 2.565], [1.308, 4.911, 7.533], [9.941, 1.64, 7.292], [8.188, 8.392, 6.886], [1.405, 7.652, 7.859], [1.605, 1.008, 3.714], [10.387, 0.117, 10.101], [4.7, 3.442, 10.365], [2.451, 7.87, 1.334]]}}, "run_times": ["melt and quench on the learned potential PET-MAD-S 1.6 (with VASP's single points, to correct its pressure), 6 runs (98 to 102 atoms): 3,719 to 7,764 s each on 4 vCPUs (AMD EPYC, Intel Xeon).", "r²SCAN+rVV10 relaxation in VASP, 6 runs (98 to 102 atoms): 538 to 2,276 s each on 16 vCPUs (AMD EPYC, Intel Xeon).", "r²SCAN response to a field in VASP, 4 runs (98 to 102 atoms): 989 to 1,624 s each on 16 vCPUs (AMD EPYC, Intel Xeon).", "r²SCAN+rVV10 force constants in VASP, 4 runs (98 to 102 atoms): 736 to 1,202 s each on 16 vCPUs (AMD EPYC, Intel Xeon).", "r²SCAN+rVV10 elastic constants in VASP, 6 runs (98 to 102 atoms): 1,299 to 2,147 s each on 16 vCPUs (AMD EPYC, Intel Xeon).", "HSE06 levels in VASP, 4 runs (98 to 102 atoms): 195 to 409 s each on 16 vCPUs (AMD EPYC).", "r²SCAN optical spectrum in VASP, 4 runs (98 to 102 atoms): 697 to 1,074 s each on 16 vCPUs (AMD EPYC, Intel Xeon).", "r²SCAN response to a field in VASP (again, by damped steps, as the Born charges had missed their sum rule) (101 atoms): 2,657 s on 16 vCPUs (AMD EPYC)."]}